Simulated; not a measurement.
{"series": "β-Hydride elimination from X in InH2X, in the gas", "what_changes": "the ligand X", "about": "These values are gathered from the members' own records, and the series may have further members that aren't given here. A pair of members is compared in the methods that have both. The methods disagree on it if two put it in opposite orders, each by more than any stated margin, and it's otherwise too close to tell if one is within that margin. Signs are counted likewise. A percentage is null where the mean size is within the margin. Agreement between methods doesn't show that they're right.", "quantities": [{"quantity": "the reaction's enthalpy at 298 K, in kJ/mol", "methods_and_checks": ["Single points, in Gaussian bases, on PBE0-D3(BJ) structures, with shared vibrational and spin–orbit terms. CCSD(T) is in a triple-zeta basis, with MP2's correction to quadruple zeta. A member may never have been made. The check that follows covers only the members that are marked as within it. On 16 measured enthalpies of reductive elimination (of H2, CH4, SiH4 or a halogen, mostly from groups 13 and 14), ωB97M-V is off by a mean of 11 kJ/mol (3.7%), and passes the marks that were set beforehand."], "members": [{"member": "InH2Et (X = Et)", "ωB97M-V": 97.6, "PBE0-D3(BJ)": 111.8, "r²SCAN-D4": 103.7, "ωB97M(2)": 100.8, "CCSD(T)": 97.9}, {"member": "InH2(nPr) (X = nPr, propyl)", "ωB97M-V": 89.1, "PBE0-D3(BJ)": 100.4, "r²SCAN-D4": 92.1, "ωB97M(2)": 92.6, "CCSD(T)": 91.3}, {"member": "InH2(iPr) (X = iPr, isopropyl)", "ωB97M-V": 78.0, "PBE0-D3(BJ)": 89.9, "r²SCAN-D4": 81.8, "ωB97M(2)": 81.9, "CCSD(T)": 81.1}, {"member": "InH2(iBu) (X = iBu, isobutyl)", "ωB97M-V": 82.9, "PBE0-D3(BJ)": 91.7, "r²SCAN-D4": 83.0, "ωB97M(2)": 86.6, "CCSD(T)": 86.5}, {"member": "InH2(tBu) (X = tBu, tert-butyl)", "ωB97M-V": 66.9, "PBE0-D3(BJ)": 76.6, "r²SCAN-D4": 69.4, "ωB97M(2)": 71.7, "CCSD(T)": 72.3}, {"member": "InH2(vinyl) (X = vinyl, vinyl)", "ωB97M-V": 157.4, "PBE0-D3(BJ)": 176.4, "r²SCAN-D4": 167.7, "ωB97M(2)": 155.6, "CCSD(T)": 155.2}, {"member": "InH2(NHMe) (X = NHMe, methylamido)", "ωB97M-V": 122.4, "PBE0-D3(BJ)": 135.6, "r²SCAN-D4": 133.4, "ωB97M(2)": 127.9, "CCSD(T)": 124.4}, {"member": "InH2(NMe2) (X = NMe2, dimethylamido)", "ωB97M-V": 108.9, "PBE0-D3(BJ)": 120.8, "r²SCAN-D4": 118.5, "ωB97M(2)": 115.6, "CCSD(T)": 113.4}, {"member": "InH2(NEtMe) (X = NEtMe, ethylmethylamido)", "ωB97M-V": 89.5, "PBE0-D3(BJ)": 98.4, "r²SCAN-D4": 95.6, "ωB97M(2)": 96.4, "CCSD(T)": 96.3}, {"member": "InH2(NEt2) (X = NEt2, diethylamido)", "ωB97M-V": 87.2, "PBE0-D3(BJ)": 96.0, "r²SCAN-D4": 92.7, "ωB97M(2)": 94.0, "CCSD(T)": 94.7}, {"member": "InH2(NiPr2) (X = NiPr2, diisopropylamido)", "ωB97M-V": 82.9, "PBE0-D3(BJ)": 88.8, "r²SCAN-D4": 84.6, "ωB97M(2)": 90.1, "CCSD(T)": 91.9}, {"member": "InH2(OMe) (X = OMe, methoxo)", "ωB97M-V": 118.5, "PBE0-D3(BJ)": 128.3, "r²SCAN-D4": 131.8, "ωB97M(2)": 122.0, "CCSD(T)": 120.7}, {"member": "InH2(OEt) (X = OEt, ethoxo)", "ωB97M-V": 95.2, "PBE0-D3(BJ)": 102.1, "r²SCAN-D4": 104.2, "ωB97M(2)": 100.5, "CCSD(T)": 101.7}, {"member": "InH2(OiPr) (X = OiPr, isopropoxo)", "ωB97M-V": 81.7, "PBE0-D3(BJ)": 86.4, "r²SCAN-D4": 88.4, "ωB97M(2)": 88.6, "CCSD(T)": 91.1}], "agreement": {"margin": 4.0, "all methods": {"on_each_member's_sign": {"agree": 14, "disagree": 0}, "on_each_pair's_order": {"agree": 72, "disagree": 1, "too_close_to_tell": 18}}, "PBE0-D3(BJ) against ωB97M-V": {"on_each_member's_sign": {"agree": 14, "disagree": 0}, "on_each_pair's_order": {"agree": 78, "disagree": 0, "too_close_to_tell": 13}, "mean_difference": 10.4, "mean_absolute_difference_as_percent_of_the_mean_size": 10.7, "mean_absolute_difference_in_changes_between_members_as_percent_of_their_mean_size": 16.6}, "r²SCAN-D4 against ωB97M-V": {"on_each_member's_sign": {"agree": 14, "disagree": 0}, "on_each_pair's_order": {"agree": 79, "disagree": 0, "too_close_to_tell": 12}, "mean_difference": 6.34, "mean_absolute_difference_as_percent_of_the_mean_size": 6.5, "mean_absolute_difference_in_changes_between_members_as_percent_of_their_mean_size": 18.4}, "ωB97M(2) against ωB97M-V": {"on_each_member's_sign": {"agree": 14, "disagree": 0}, "on_each_pair's_order": {"agree": 79, "disagree": 0, "too_close_to_tell": 12}, "mean_difference": 4.72, "mean_absolute_difference_as_percent_of_the_mean_size": 5.1, "mean_absolute_difference_in_changes_between_members_as_percent_of_their_mean_size": 10.2}, "CCSD(T) against ωB97M-V": {"on_each_member's_sign": {"agree": 14, "disagree": 0}, "on_each_pair's_order": {"agree": 76, "disagree": 0, "too_close_to_tell": 15}, "mean_difference": 4.31, "mean_absolute_difference_as_percent_of_the_mean_size": 4.8, "mean_absolute_difference_in_changes_between_members_as_percent_of_their_mean_size": 15.7}}}, {"quantity": "the saddle point's enthalpy over the separate reactants at 298 K, in kJ/mol", "methods_and_checks": ["Single points, in Gaussian bases, on PBE0-D3(BJ) structures, with shared vibrational and spin–orbit terms. CCSD(T) is in a triple-zeta basis, with MP2's correction to quadruple zeta. A member may never have been made. The check that follows covers only the members that are marked as within it. A check on 9 measured activation energies (of β-hydride elimination from alkyls of B, Al and Ga, and of the decay of SiH4, Si2H6 and GeH4) missed its marks, as only 5 gave a saddle in PBE0. With ωB97M-V added for such saddles, 9 of the same cases give one, and ωB97M-V is off by a mean of 10 kJ/mol (6.3%), and most on Si2H6, whose saddle lies under its products. Its changes between like molecules are 83% off, and too few are clear for a verdict."], "members": [{"member": "InH2Et (X = Et)", "ωB97M-V": 145.9, "PBE0-D3(BJ)": 141.5, "r²SCAN-D4": 127.9, "ωB97M(2)": 146.6, "CCSD(T)": 145.8}, {"member": "InH2(nPr) (X = nPr, propyl)", "ωB97M-V": 135.4, "PBE0-D3(BJ)": 130.7, "r²SCAN-D4": 116.9, "ωB97M(2)": 135.5, "CCSD(T)": 135.8}, {"member": "InH2(iPr) (X = iPr, isopropyl)", "ωB97M-V": 144.7, "PBE0-D3(BJ)": 139.0, "r²SCAN-D4": 126.1, "ωB97M(2)": 145.4, "CCSD(T)": 144.9}, {"member": "InH2(iBu) (X = iBu, isobutyl)", "ωB97M-V": 126.5, "PBE0-D3(BJ)": 121.8, "r²SCAN-D4": 107.2, "ωB97M(2)": 125.9, "CCSD(T)": 127.1}, {"member": "InH2(tBu) (X = tBu, tert-butyl)", "ωB97M-V": 150.1, "PBE0-D3(BJ)": 143.1, "r²SCAN-D4": 131.5, "ωB97M(2)": 151.0, "CCSD(T)": 150.5}, {"member": "InH2(vinyl) (X = vinyl, vinyl)", "ωB97M-V": 210.0, "PBE0-D3(BJ)": 211.7, "r²SCAN-D4": 197.1, "ωB97M(2)": 210.6, "CCSD(T)": 211.1}, {"member": "InH2(NHMe) (X = NHMe, methylamido)", "ωB97M-V": 142.3, "PBE0-D3(BJ)": 139.2, "r²SCAN-D4": 127.2, "ωB97M(2)": 145.2, "CCSD(T)": 143.6}, {"member": "InH2(NMe2) (X = NMe2, dimethylamido)", "ωB97M-V": 142.4, "PBE0-D3(BJ)": 140.0, "r²SCAN-D4": 128.4, "ωB97M(2)": 145.4, "CCSD(T)": 143.7}, {"member": "InH2(NEtMe) (X = NEtMe, ethylmethylamido)", "ωB97M-V": 128.1, "PBE0-D3(BJ)": 125.7, "r²SCAN-D4": 114.0, "ωB97M(2)": 130.7, "CCSD(T)": 130.0}, {"member": "InH2(NEt2) (X = NEt2, diethylamido)", "ωB97M-V": 121.9, "PBE0-D3(BJ)": 119.6, "r²SCAN-D4": 107.6, "ωB97M(2)": 124.6, "CCSD(T)": 124.5}, {"member": "InH2(NiPr2) (X = NiPr2, diisopropylamido)", "ωB97M-V": 120.2, "PBE0-D3(BJ)": 115.9, "r²SCAN-D4": 104.1, "ωB97M(2)": 122.0, "CCSD(T)": 122.3}, {"member": "InH2(OMe) (X = OMe, methoxo)", "ωB97M-V": 120.9, "PBE0-D3(BJ)": 119.9, "r²SCAN-D4": 111.9, "ωB97M(2)": 124.6, "CCSD(T)": 125.0}, {"member": "InH2(OEt) (X = OEt, ethoxo)", "ωB97M-V": 104.2, "PBE0-D3(BJ)": 101.1, "r²SCAN-D4": 91.7, "ωB97M(2)": 108.3, "CCSD(T)": 109.8}, {"member": "InH2(OiPr) (X = OiPr, isopropoxo)", "ωB97M-V": 93.4, "PBE0-D3(BJ)": 89.8, "r²SCAN-D4": 80.2, "ωB97M(2)": 97.9, "CCSD(T)": 99.8}], "agreement": {"margin": 4.0, "all methods": {"on_each_member's_sign": {"agree": 14, "disagree": 0}, "on_each_pair's_order": {"agree": 73, "disagree": 1, "too_close_to_tell": 17}}, "PBE0-D3(BJ) against ωB97M-V": {"on_each_member's_sign": {"agree": 14, "disagree": 0}, "on_each_pair's_order": {"agree": 76, "disagree": 0, "too_close_to_tell": 15}, "mean_difference": -3.36, "mean_absolute_difference_as_percent_of_the_mean_size": 2.7, "mean_absolute_difference_in_changes_between_members_as_percent_of_their_mean_size": 8.4}, "r²SCAN-D4 against ωB97M-V": {"on_each_member's_sign": {"agree": 14, "disagree": 0}, "on_each_pair's_order": {"agree": 74, "disagree": 1, "too_close_to_tell": 16}, "mean_difference": -15.3, "mean_absolute_difference_as_percent_of_the_mean_size": 11.4, "mean_absolute_difference_in_changes_between_members_as_percent_of_their_mean_size": 12.3}, "ωB97M(2) against ωB97M-V": {"on_each_member's_sign": {"agree": 14, "disagree": 0}, "on_each_pair's_order": {"agree": 78, "disagree": 0, "too_close_to_tell": 13}, "mean_difference": 1.98, "mean_absolute_difference_as_percent_of_the_mean_size": 1.5, "mean_absolute_difference_in_changes_between_members_as_percent_of_their_mean_size": 6.7}, "CCSD(T) against ωB97M-V": {"on_each_member's_sign": {"agree": 14, "disagree": 0}, "on_each_pair's_order": {"agree": 79, "disagree": 0, "too_close_to_tell": 12}, "mean_difference": 1.99, "mean_absolute_difference_as_percent_of_the_mean_size": 1.5, "mean_absolute_difference_in_changes_between_members_as_percent_of_their_mean_size": 7.9}}}]}